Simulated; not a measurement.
{"formula": "Fe2RhBr8", "space_group": "Cm", "property": "orbital make-up of the electronic states", "method": {"name": "r²SCAN+U+rVV10 (U = 2.5 eV on Fe), with Löwdin's projections of the states", "program": "our DFT code", "known_error": "In our tests on eleven compounds of Cr to Ni, VASP's U, which acts on other orbitals than our DFT code's, gave the d states 1 to 9 points more of the valence edge, in one made the lowest empty state another band's, and moved the d states' centre up by up to 0.4 eV and the anion's p down by up to 0.6 in the five where those were compared, while another choice of orbitals often changes a share by 10 to 60% of itself."}, "notes": ["Our DFT code projects the states on free atoms' orbitals, made orthogonal by Löwdin's method, and our own script averages over energy, so counts and shares are approximate.", "A shell's centre is the mean energy of the middle 80% of its filled states, over all its element's atoms, and its marks are the means around their 10% and 90% points. Its count includes its share of the bonds, so a formally empty shell has one too.", "Energies are from the valence-band top, and states are counted down to −12 eV, or −17 for Br 4p. A shell may have gaps between its marks, so its centre is a mean and needn't be a level. Weight in a distant band can pull a mark far out, and the centre too.", "The U lowers the filled states of the shell that it acts on and raises the empty ones, so these figures depend on its size.", "The shares of the highest filled and the lowest empty state are means over any states that are degenerate with them. Those within 0.3 eV can differ, since a flatter band nearby can outweigh that state.", "The rest of the states lies in shells that aren't named, such as most elements' outer s, or in no orbital, as between the atoms. Most metals' empty p shells aren't projected on, so their neighbours' counts and shares take in part of that weight.", "These states are calculated without spin–orbit coupling, which would split Br 4p.", "The remaining notes are on the crystal's structure and ground state.", "In our tests on five chlorides and bromides, the gap in r²SCAN with a U was up to 1.5 eV too narrow.", "r²SCAN+U+rVV10 can choose the wrong magnetic order, or give one to a crystal that really has none.", "With a U, an order of the d orbitals can distort a crystal far more than it really does."], "caution": "The crystal's structure or ground state is in some doubt; see the notes after the results.", "values": {"filled_shells": {"Fe 3d": {"electrons_per_atom": 6.1, "centre_eV": -4.84, "lower_mark_eV": -7.0, "upper_mark_eV": -1.0}, "Rh 4d": {"electrons_per_atom": 7.8, "centre_eV": -2.23, "lower_mark_eV": -4.4, "upper_mark_eV": -0.4}, "Br 4p": {"electrons_per_atom": 5.4, "centre_eV": -2.4, "lower_mark_eV": -4.5, "upper_mark_eV": -0.7}}, "shares_within_0.3_eV_of_the_valence_band_top_percent": {"Br 4p": 47, "Fe 3d": 33, "Rh 4d": 19, "the rest": 1}, "shares_within_0.3_eV_of_the_conduction_band_bottom_percent": {"Fe 3d": 71, "Br 4p": 22, "Rh 4d": 5, "the rest": 2}, "shares_of_the_highest_filled_state_percent": {"Fe 3d": 76, "Br 4p": 19, "Rh 4d": 3, "the rest": 2}, "shares_of_the_lowest_empty_state_percent": {"Fe 3d": 63, "Br 4p": 25, "Rh 4d": 9, "the rest": 3}}, "structure": {"cell": {"a": 13.505, "b": 7.492, "c": 6.286, "beta": 90.12}, "sites": [["Fe", "2a", 0, 0, 0], ["Fe", "2a", 0.3256, 0, 0.8423], ["Rh", "2a", 0.1548, 0, 0.4198], ["Br", "2a", 0.3164, 0, 0.231], ["Br", "2a", 0.4934, 0, 0.7449], ["Br", "2a", 0.8351, 0, 0.0893], ["Br", "2a", 0.9931, 0, 0.6185], ["Br", "4b", 0.0859, 0.2385, 0.1778], ["Br", "4b", 0.2249, 0.2327, 0.656]], "relaxed_in": "r²SCAN+U+rVV10 (U = 2.5 eV on Fe)", "starting_structure": "a calculated one from the Open Quantum Materials Database"}, "ground_state": {"method": "r²SCAN+U+rVV10", "program": "our DFT code", "energy_above_hull_meV_per_atom": 98, "magnetic_order": "antiferromagnetic"}, "notes_on_the_results": {"notes": ["The remaining notes are on the crystal's structure and ground state.", "The crystal's relaxation began in space group C2/m with 11 atoms in the primitive cell, and didn't keep that symmetry.", "The electrons with a U may settle in several states, and this is the lowest that a search found in this cell."]}, "run_times": {"this_property": ["Our DFT code, r²SCAN+U+rVV10 single point with density of states (22 atoms, 48 k-points, 288-point k-mesh for the density of states, spin-polarised): 3.0 min on 16 vCPUs (Intel Xeon)."]}}